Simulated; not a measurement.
{"formula": "Ba2PtGa3", "space_group": "Pmm2", "property": "orbital make-up of the electronic states", "method": {"name": "r²SCAN, with Löwdin's projections of the states", "program": "our DFT code", "known_error": "In our tests on 61 crystals, our DFT code and VASP agreed within 0.05 eV on a centre and 1 point on a share nine times in ten, but another choice of orbitals often changes a share by 10 to 60% of itself, and typically moves a centre by 0.1 eV, or by 0.3 for an early metal's d and 0.7 for a metal's p."}, "notes": ["Our DFT code projects the states on free atoms' orbitals, made orthogonal by Löwdin's method, and our own script averages over energy, so counts and shares are approximate.", "A shell's centre is the mean energy of the middle 80% of its filled states, over all its element's atoms, and its marks are the means around their 10% and 90% points. Its count includes its share of the bonds, so a formally empty shell has one too.", "Energies are from the Fermi level, and states are counted down to −12 eV, or −17 for Ba 5p, Ga 4s and Ga 4p. A shell may have gaps between its marks, so its centre is a mean and needn't be a level. Weight in a distant band can pull a mark far out, and the centre too.", "Densities of states are of both spins, and are converged to about 5%, except beside narrow peaks and in dips. Those at the Fermi level are averaged over about 0.1 eV, so beside a steep edge they take in its tail.", "The rest of the states lies in shells that aren't named, such as most elements' outer s, or in no orbital, as between the atoms. Most metals' empty p shells aren't projected on, so their neighbours' counts and shares take in part of that weight.", "The empty d shell of Ba is projected on for the shares, and not for the counts.", "The d shell of Ba is wide enough to take in part of the neighbours' states, so its weight at the Fermi level can be too high.", "These states are calculated without spin–orbit coupling, which would split Ba 5p and Pt 5d."], "caution": "The crystal's structure or ground state is in some doubt; see the notes after the results.", "structure": {"cell": {"a": 4.386, "b": 4.939, "c": 7.665}, "sites": [["Ba", "1a", 0, 0, 0], ["Ba", "1c", 0.5, 0, 0.483], ["Pt", "1b", 0, 0.5, 0.3239], ["Ga", "1b", 0, 0.5, 0.6553], ["Ga", "1d", 0.5, 0.5, 0.1593], ["Ga", "1d", 0.5, 0.5, 0.821]], "relaxed_in": "r²SCAN", "starting_structure": "a calculated one from the Alexandria database"}, "values": {"filled_shells": {"Ba 5p": {"electrons_per_atom": 5.9, "centre_eV": -13.62, "lower_mark_eV": -13.9, "upper_mark_eV": -13.1}, "Pt 5d": {"electrons_per_atom": 9.2, "centre_eV": -2.97, "lower_mark_eV": -3.9, "upper_mark_eV": -2.1}, "Ga 4s": {"electrons_per_atom": 1.3, "centre_eV": -6.18, "lower_mark_eV": -8.0, "upper_mark_eV": -2.1}, "Ga 4p": {"electrons_per_atom": 2.5, "centre_eV": -2.15, "lower_mark_eV": -7.2, "upper_mark_eV": -0.3}}, "states_at_the_fermi_level_per_eV_per_atom": 0.45, "mean_states_per_eV_per_atom_in_ranges_from_the_fermi_level": {"−1.5 to 0 eV": 0.58, "−0.3 to 0 eV": 0.72, "0 to 0.3 eV": 0.49, "0 to 1.5 eV": 0.59}, "shares_at_the_fermi_level_percent": {"Ga 4p": 52, "Ba 5d": 29, "Pt 5d": 8, "Ga 4s": 4, "the rest": 7}, "states_at_the_fermi_level_per_eV_per_atom_of_its_element": {"Ba 5d": 0.38, "Pt 5d": 0.22, "Ga 4s": 0.036, "Ga 4p": 0.46}}, "ground_state": {"method": "r²SCAN", "program": "our DFT code", "energy_above_hull_meV_per_atom": 70, "magnetic_order": "antiferromagnetic"}, "notes_on_the_results": {"notes": ["Within 1.5 eV of the Fermi level the density of states, per eV and atom and averaged over about 0.1 eV, is highest (0.84) at −0.20 eV. Within 1.5 eV of the Fermi level it is lowest (0.26) at the lower end of that range.", "The remaining notes are on the crystal's structure and ground state.", "Only some starts reach its moments, and DFT often gives such a metal moments that the real one lacks, so this one's may not be real."]}, "run_times": {"this_property": ["Our DFT code, r²SCAN single point with density of states, 4 runs (12 atoms, 200 k-points, 960-point k-mesh for the density of states, spin-polarised): 2.0 to 2.3 min each on 16 vCPUs (AMD EPYC), summing to 8.7 min.", "Of these, the runs added for the analysis of the shells (methods run: r²SCAN) used 67 vCPU-minutes.", "Of these, the runs added for the analysis of the Fermi level (methods run: r²SCAN) used 73 vCPU-minutes.", "A calculation may also rest on runs that weren't added for it."]}}